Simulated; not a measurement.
{"material": "amorphous Ta₅₉La₄₁ oxide", "family": "amorphous high-κ oxides", "design": {"base": "Ta", "second": "La", "second_percent": 41, "third": null, "third_percent": 0, "fourth": null, "fourth_percent": 0, "nitrogen": 0}, "nominal_atomic_percent": {"La": 13.27, "O": 67.64, "Ta": 19.09}, "method": "One cell of this glass, which learned potentials quenched from the melt and DFT then relaxed. One cell's values scatter about the glass's. Springs kept the hot anions from pairing. So fast a quench leaves more disorder than a real glass has, and the composition may really crystallise or unmix. VASP then calculated the cells in r²SCAN+rVV10 at one k-point, without spin. A learned potential proposes how the ions follow a strain or a field, and directions in which it slides are pinned. That can leave one cell's modulus a fifth too high. The moduli are Voigt's averages, an upper bound. Neighbours are counted within 1.32 times the cation's usual distance to its three nearest anions, and their means are over the cations. The mean bond length averages each kind of bond's median. The formation energy is from the elements' crystals and molecules, with no correction. The electrons' responses are plain r²SCAN's. The spectrum is of independent electrons on a finer mesh, with the empty bands raised by HSE06's shift. Tauc's line is fitted where α is 30,000 to 200,000 per cm, and no gap is given where it ends well below the cells' lowest transitions. The index is at 633 nm, from ε∞ in a finite field, with that spectrum's dispersion.", "check_against_measurements": {"summary": "Against measurements on dense films and bulk glasses of oxides and oxynitrides, this method's mean error, and its root-mean-square error in a change, were: density 1% low and 5% (45 cases); Young's modulus 18% low and 21% (29 cases); index 1% high and 3% (34 cases); dielectric constant κ 3% low and 37% (76 cases); Tauc gap 13% low and 23% (31 cases, and 1 with no value). Over amorphous materials of all sorts, they were 1% high and 2% for 50 bond lengths, and 1% high and 13% for 53 coordination numbers. No formation energy or thermal conductivity was compared.", "properties": {"density": {"bar": "met", "least_change_taken_as_resolved": "12%"}, "Young's modulus": {"bar": "missed, with an error in a change of 21% (23% among films), against a bar of 11% and 64% for predicting no change", "least_change_taken_as_resolved": "26%"}, "refractive index": {"bar": "missed, with an error in a change of 4.1% among films, against a bar of 3.5% and 19% for predicting no change", "least_change_taken_as_resolved": "7%"}, "dielectric constant κ": {"bar": "missed, with an error in a change of 37% (45% among films), against a bar of 15% and 90% for predicting no change", "least_change_taken_as_resolved": "57%"}, "Tauc gap": {"bar": "missed, with an error in a change of 23%, against a bar of 9% and 39% for predicting no change", "least_change_taken_as_resolved": "26%"}, "mean bond length": {"bar": "missed, with an error in a change of 2.7% among films, against a bar of 2% and 22% for predicting no change", "least_change_taken_as_resolved": "4%"}, "mean coordination number": {"bar": "missed, with an error in a change of 13% (15% among films), against a bar of 10% and 69% for predicting no change", "least_change_taken_as_resolved": "17%"}}}, "known_limit": "In the comparison with measurements, five of nine films with much La or Zr had a calculated κ of 1.6 to 1.8 times the measured one, though two of LaLuO₃ had a third too little. So a rise in κ that comes from adding either may not be real.", "atoms_in_the_cell": {"La": 13, "O": 67, "Ta": 19}, "density_g_per_cm3": 7.156, "youngs_modulus_gpa": 67.712, "mean_coordination": 6.188, "mean_bond_length_angstrom": 2.213, "formation_energy_ev_per_atom": -3.357, "static_dielectric_constant": 18.08, "refractive_index": 2.039, "tauc_gap_ev": 4.994, "bulk_modulus_gpa": 69.889, "shear_modulus_gpa": 25.294, "electronic_dielectric_constant": 4.015, "hse06_gap_between_levels_at_gamma_ev": 4.641, "failures": [], "structure_from_the_learned_potential": {"cubic_cell_side_angstrom": 11.389, "positions_angstrom": {"La": [[7.27, 5.325, 5.269], [2.016, 5.879, 1.458], [5.847, 10.685, 10.291], [7.951, 2.56, 11.174], [2.423, 10.286, 5.905], [5.829, 5.799, 1.118], [4.381, 11.176, 2.669], [0.34, 7.525, 8.589], [0.382, 3.076, 9.44], [5.639, 1.393, 5.867], [11.191, 4.998, 5.837], [10.04, 9.184, 5.537], [10.612, 2.684, 2.296]], "O": [[6.858, 3.134, 4.868], [10.212, 2.556, 4.615], [0.56, 10.07, 0.977], [3.527, 1.535, 4.756], [3.988, 2.925, 7.533], [8.968, 6.17, 0.861], [5.125, 8.302, 7.072], [10.016, 3.534, 11.154], [4.495, 3.494, 3.034], [0.889, 8.856, 4.882], [3.532, 1.547, 1.381], [3.635, 10.326, 0.175], [10.607, 10.275, 3.418], [6.857, 6.289, 7.557], [2.018, 3.633, 5.741], [2.702, 2.597, 10.181], [0.934, 4.614, 11.102], [6.009, 1.189, 3.447], [10.247, 5.523, 9.341], [7.437, 8.612, 6.027], [7.348, 10.129, 8.21], [6.247, 9.449, 3.415], [0.244, 0.701, 10.556], [0.202, 7.115, 11.138], [8.447, 7.998, 2.999], [9.471, 5.614, 4.196], [10.038, 10.279, 9.72], [2.231, 10.575, 3.464], [1.42, 4.996, 8.02], [5.931, 3.18, 0.866], [0.637, 0.531, 5.711], [4.548, 0.099, 8.167], [8.901, 4.672, 7.017], [8.184, 2.749, 2.161], [7.903, 0.54, 10.042], [0.082, 9.815, 7.457], [5.721, 8.342, 9.436], [2.192, 8.338, 1.754], [10.991, 5.11, 1.91], [2.573, 8.438, 7.823], [9.696, 0.925, 0.969], [5.017, 1.694, 10.198], [2.37, 5.201, 3.677], [8.584, 7.591, 8.804], [6.456, 10.778, 1.131], [1.508, 2.727, 2.887], [7.561, 4.589, 9.815], [10.639, 7.107, 6.682], [1.275, 9.642, 9.842], [9.208, 0.022, 6.288], [11.229, 7.599, 2.792], [5.735, 6.939, 4.63], [4.048, 5.856, 8.33], [6.508, 8.047, 0.767], [4.872, 10.568, 5.38], [10.329, 1.038, 8.285], [3.15, 7.759, 10.434], [2.456, 6.321, 5.978], [4.165, 6.556, 2.524], [3.722, 8.338, 4.729], [6.818, 4.969, 2.932], [9.002, 9.613, 0.827], [1.872, 0.783, 8.311], [3.771, 4.649, 0.406], [7.417, 1.614, 7.596], [4.451, 4.861, 5.485], [11.132, 3.028, 7.099]], "Ta": [[2.975, 4.795, 6.957], [0.349, 11.044, 8.893], [7.021, 8.216, 7.911], [10.356, 10.814, 0.174], [2.879, 3.158, 4.009], [10.615, 5.484, 11.298], [3.613, 1.592, 8.752], [2.253, 9.156, 0.063], [4.011, 7.661, 8.637], [3.796, 6.382, 4.396], [8.475, 0.31, 8.222], [9.687, 6.588, 2.62], [0.794, 9.411, 3.063], [6.497, 2.996, 2.987], [4.106, 2.797, 0.228], [10.576, 1.514, 6.101], [8.438, 5.576, 8.553], [7.387, 9.23, 1.787], [5.615, 8.819, 5.111]]}}, "structure_relaxed_by_dft": {"cubic_cell_side_angstrom": 11.359, "positions_angstrom": {"La": [[7.267, 5.337, 5.267], [2.005, 5.876, 1.433], [5.835, 10.635, 10.27], [7.914, 2.534, 11.154], [2.41, 10.268, 5.885], [5.821, 5.799, 1.091], [4.378, 11.139, 2.684], [0.315, 7.506, 8.565], [0.396, 3.07, 9.427], [5.639, 1.4, 5.865], [11.173, 4.973, 5.817], [9.99, 9.16, 5.501], [10.576, 2.672, 2.285]], "O": [[6.836, 3.148, 4.877], [10.196, 2.606, 4.606], [0.556, 10.041, 0.97], [3.521, 1.521, 4.739], [4.011, 2.919, 7.505], [8.925, 6.159, 0.85], [5.119, 8.268, 7.049], [9.987, 3.519, 11.115], [4.492, 3.506, 3.038], [0.889, 8.818, 4.86], [3.511, 1.546, 1.41], [3.642, 10.305, 0.163], [10.559, 10.251, 3.402], [6.829, 6.255, 7.546], [2.02, 3.609, 5.725], [2.703, 2.574, 10.161], [0.932, 4.6, 11.096], [6.011, 1.193, 3.452], [10.227, 5.49, 9.309], [7.425, 8.572, 6.003], [7.351, 10.089, 8.19], [6.228, 9.426, 3.402], [0.243, 0.704, 10.512], [0.192, 7.102, 11.098], [8.434, 8.003, 3.017], [9.449, 5.613, 4.212], [10.007, 10.25, 9.658], [2.214, 10.571, 3.45], [1.422, 4.987, 7.993], [5.925, 3.178, 0.894], [0.632, 0.54, 5.69], [4.561, 0.077, 8.164], [8.872, 4.626, 7.001], [8.173, 2.74, 2.168], [7.909, 0.513, 10.042], [0.071, 9.786, 7.413], [5.698, 8.317, 9.412], [2.182, 8.327, 1.76], [10.942, 5.097, 1.909], [2.561, 8.432, 7.792], [9.659, 0.919, 0.962], [5.03, 1.689, 10.198], [2.343, 5.182, 3.663], [8.565, 7.545, 8.799], [6.453, 10.782, 1.132], [1.485, 2.71, 2.878], [7.52, 4.56, 9.817], [10.577, 7.088, 6.657], [1.275, 9.627, 9.806], [9.159, 0.041, 6.259], [11.191, 7.578, 2.776], [5.709, 6.919, 4.603], [4.049, 5.822, 8.327], [6.484, 8.05, 0.75], [4.864, 10.548, 5.37], [10.311, 1.039, 8.242], [3.125, 7.722, 10.409], [2.462, 6.307, 5.954], [4.149, 6.544, 2.492], [3.707, 8.325, 4.7], [6.834, 4.978, 2.913], [8.987, 9.573, 0.806], [1.891, 0.78, 8.28], [3.768, 4.646, 0.389], [7.374, 1.613, 7.62], [4.443, 4.848, 5.472], [11.111, 3.023, 7.094]], "Ta": [[2.994, 4.775, 6.949], [0.36, 11.021, 8.836], [7.006, 8.189, 7.902], [10.324, 10.787, 0.152], [2.861, 3.142, 3.997], [10.559, 5.468, 11.268], [3.633, 1.586, 8.738], [2.245, 9.136, 0.056], [3.991, 7.639, 8.611], [3.781, 6.367, 4.376], [8.461, 0.302, 8.213], [9.646, 6.567, 2.622], [0.791, 9.385, 3.046], [6.481, 3.004, 2.986], [4.095, 2.787, 0.244], [10.537, 1.523, 6.083], [8.401, 5.536, 8.536], [7.375, 9.222, 1.785], [5.601, 8.794, 5.102]]}}, "run_times": ["melt and quench on the learned potential PET-MAD-S 1.6, 6 runs (98 to 99 atoms): 5,166 to 6,455 s each on 4 vCPUs (Intel Xeon).", "r²SCAN+rVV10 relaxation in VASP, 6 runs (98 to 99 atoms): 537 to 20,572 s each on 16 vCPUs (AMD EPYC, Intel Xeon).", "r²SCAN response to a field in VASP, 4 runs (99 atoms): 1,926 to 4,136 s each on 16 vCPUs (AMD EPYC).", "r²SCAN+rVV10 force constants in VASP, 4 runs (99 atoms): 919 to 2,140 s each on 16 vCPUs (AMD EPYC, Intel Xeon).", "r²SCAN+rVV10 elastic constants in VASP, 6 runs (98 to 99 atoms): 1,177 to 3,956 s each on 16 vCPUs (AMD EPYC, Intel Xeon).", "HSE06 levels in VASP, 4 runs (99 atoms): 327 to 465 s each on 16 vCPUs (AMD EPYC).", "r²SCAN optical spectrum in VASP, 4 runs (99 atoms): 550 to 1,857 s each on 16 vCPUs (AMD EPYC, Intel Xeon)."]}